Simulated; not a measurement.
{"formula": "K3Au3Sb2", "space_group": "R-3m", "property": "point defect", "of": {"defect": "Ba on K's site", "site": ["K", "6c", 0, 0, 0.4204]}, "method": {"name": "r²SCAN+rVV10 supercell at one k-point, searched from several starting structures in PBEsol, corrected for its size, and set against HSE06's band edges", "program": "VASP 6.6.1, with our DFT code for the band edges and the permittivity, and pydefect 0.10.1 for the correction"}, "notes": ["Charges from +1 to −1 were calculated, in a supercell of 48 atoms whose images lie 11.8 Å apart. There, at one mean-value k-point, away from Γ, VASP relaxed twelve defect structures with PBEsol, and then, with r²SCAN+rVV10, the best at each charge that the defect held. A relaxation stops, often at its first step in the second functional, once it is predicted to gain under 4 meV more in the first or 8 meV in the second, and that gain is counted. One that runs out of steps may have up to 50 meV left. The size correction (after Kumagai and Oba) uses a static permittivity of 14.5 to 17.2 by axis. Of two sites it is on the one that is lowest at a charge of +1, by 0.20 eV in PBEsol. Its other charges were started only there, and on another site its levels may differ.", "Only the nearest neighbours are listed, so longer bonds may be left out.", "The remaining notes are on the crystal's structure and ground state.", "Without spin–orbit coupling, a narrow gap in r²SCAN+rVV10 of a compound of Sb, Te, Hg or Tl can be too wide as well as too narrow.", "With spin–orbit coupling a gap in r²SCAN+rVV10 is usually too narrow, so it needn't be nearer the real one than the gap without."], "caution": "Some of these results are doubtful; see the notes after them.", "structure": {"cell": {"a": 6.154, "c": 21.542}, "sites": [["K", "3a", 0, 0, 0], ["K", "6c", 0, 0, 0.4204], ["Au", "9d", 0.5, 0, 0.5], ["Sb", "6c", 0, 0, 0.2599]], "relaxed_in": "r²SCAN+rVV10", "starting_structure": "a measured one from the Crystallography Open Database"}, "values": {"host_band_gap_eV": 1.39, "stable_charges": [1, 0], "further_charges_may_be_stable": true, "transition_levels": [{"charges": "+1/0", "above_valence_band_eV": 1.38, "below_conduction_band_eV": 0.01, "kind": "shallow donor"}], "formation_energy_with_fermi_level_at_valence_band_top_eV": {"+1": -0.24, "0": 1.14}, "formation_energy_with_fermi_level_in_mid_gap_eV": 0.46, "growth_for_these_energies": {"favours_the_defect": "most", "chemical_potentials_from_elements_at_0_K_eV": {"Ba": -2.28, "K": -0.71}, "in_equilibrium_with": ["solid KAu₅ from the Materials Project", "solid K₂AuSb from the Materials Project", "solid BaAuSb from the Materials Project"]}}, "ground_state": {"method": "r²SCAN+rVV10", "program": "our DFT code", "energy_above_hull_meV_per_atom": 0, "magnetic_order": "none"}, "notes_on_the_results": {"notes": ["Aligned by the mean electrostatic potential, HSE06's valence-band top lies 0.21 eV below r²SCAN+rVV10's, and its conduction-band bottom 0.06 eV above r²SCAN+rVV10's, whose gap is 1.12 eV with the supercell's settings. These values leave out spin–orbit coupling, which narrows the ground state's gap by 0.31 eV. Unless it is said below, a deep level stays put while those edges move, so its depth changes by that edge's shift.", "The level (+1/0) is shallow: no deeper state of its electron was found by a search that began in PBEsol, and a hydrogen-like model with a calculated band mass of 0.22 free-electron masses binds it by roughly 0.013 eV.", "At a charge of +1, it has 4 Sb at 3.41 to 3.56 Å, 6 Au at 3.48 Å and 4 K at 3.60 to 4.15 Å, where K had 4 K at 3.43 to 4.02 Å, 4 Sb at 3.46 to 3.57 Å and 6 Au at 3.52 Å.", "At a charge of −1 the extra electrons spread widely from each of the search's usual starting structures that settled in PBEsol, whose conduction band lies too low. So four distorted starting structures were relaxed again at a k-point where that band lies 0.25 eV higher. None gave a settled structure with those electrons localised in the gap. A DX centre isn't ruled out.", "With the Fermi level at the valence-band top, the formation energy is 3.31 eV at a charge of −1. By these runs that charge is never stable, and in a larger cell the defect may not keep it.", "With the Fermi level less than 0.24 eV above the valence-band top its energy is below zero, so it would form until it had pushed the Fermi level back."], "on_the_method": {"known_error": "Twenty donors' levels were 0.15 eV from measured ones on average, but the seven deeper than 0.1 eV were 0.4 off and the worst 1.4; formation energies were 0.5 eV off for Schottky and Frenkel pairs, nearly all in halides, and a like calculation of neutral oxygen vacancies was 0.8 eV off."}}, "run_times": {"this_property": ["Our DFT code, r²SCAN single point, 2 runs (8 atoms): 7 s (50 k-points) and 10 s (196 k-points) on 4 vCPUs (AMD EPYC).", "Our DFT code, r²SCAN single point with band energies, 2 runs (8 atoms, 50 k-points): 9 s (bands at 26 k-points) and 13 s (bands at 48 k-points) on 4 vCPUs (AMD EPYC).", "Our DFT code, HSE06 single point with band energies (8 atoms, 108 k-points, bands at 2 k-points): 86 s on 16 vCPUs (Intel Xeon).", "Our DFT code, r²SCAN single point with band energies (8 atoms, 108 k-points, bands at 4 k-points): 8 s on 4 vCPUs (Intel Xeon).", "Our DFT code, r²SCAN DFPT Γ-point phonons, permittivity and Born charges with their ground state (8 atoms, 108 k-points, 7×7×7 k-mesh for the density and further k-points of its own for the field's response): 2.6 min on 16 vCPUs (Intel Xeon).", "pydefect, finite-size charge corrections, 11 runs: 1 to 3 s each on 4 vCPUs, summing to 22 s.", "Its runs, timed or not, include those on the perfect crystal, and any on an element, but not those behind its hull of competing phases."]}}